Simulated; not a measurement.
{"formula": "Sr2CdGe2OS6", "space_group": "P-42_1m", "property": "the gap in a hybrid whose exact exchange follows the crystal's screening at every distance", "method": {"name": "a range-separated dielectric-dependent hybrid, starting from the crystal as relaxed in r²SCAN", "program": "dft", "run_in": "DD-RSH-CAM with spin–orbit coupling", "in_general": "DD-RSH-CAM (Chen et al., 2018, Phys. Rev. Materials 2, 073803) has full exact exchange at short range, and at long range a share 1/ε∞, by r²SCAN. Elements beyond Ni bring spin–orbit coupling, except beside some lanthanides. Zero-point motion is omitted. On 37 semiconductors without O or Cu, at measured cells, its mean error was 0.16 eV, and plain HSE06's 0.22. Many oxides' gaps are 0.5 to 1 eV too wide. The DFT code gives the permittivity, the screening and the levels. Our own scripts fit the range, and find the band edges, taking levels between the k-mesh's points from a like hybrid of shorter range."}, "notes": ["The DFT code calculated the crystal as relaxed in r²SCAN, with no atom moved, and made its orbitals self-consistent in the dielectric-dependent hybrid DD-RSH-CAM. Here its share of exact exchange falls from 100% at short range to 22.6% at long range, and the rest is PBE's. The share is half way down when two electrons are 0.39 Å apart."], "structure": {"cell": {"a": 9.665, "c": 6.24}, "sites": [["Sr", "4e", 0.1558, 0.6558, 0.4875], ["Cd", "2a", 0, 0, 0], ["Ge", "4e", 0.3762, 0.8762, 0.0951], ["O", "2c", 0, 0.5, 0.788], ["S", "4e", 0.3664, 0.8664, 0.7507], ["S", "8f", 0.0623, 0.1848, 0.7345]], "relaxed_in": "r²SCAN", "starting_structure": "a measured one from the Crystallography Open Database"}, "values": {"band_gap_by_DD-RSH-CAM_in_eV": 4.49, "excess_of_the_least_direct_gap_over_the_band_gap_by_DD-RSH-CAM_in_eV": 0.07, "electronic_permittivity_by_r²SCAN": 4.42, "inverse_range_of_the_screening_in_Å⁻¹": 1.23}, "notes_on_the_results": {"notes": ["The share at long range is the inverse of the electronic permittivity, which by perturbation theory in r²SCAN is 4.42, the mean of the principal values 4.30, 4.30 and 4.66.", "The inverse range, μ = 1.23 Å⁻¹, is fitted to the screening, as calculated at 1314 wavevectors in the random-phase approximation on r²SCAN's bands.", "Band gap in DD-RSH-CAM, with spin–orbit coupling: 4.49 eV, indirect, from Z to Γ. The least direct gap is 4.56 eV, at Γ. Without the coupling the band gap is 4.51 eV. The change that the coupling makes was found on a coarser k-mesh."]}, "run_times": {"this_calculation": ["r²SCAN DFPT permittivity and Born charges with their ground state (24 atoms, 24 k-points, further k-points of its own for the field's response): 31 s on 16 vCPUs (AMD EPYC).", "RPA@r²SCAN dielectric matrix at one q-point with its ground state (24 atoms, 2 k-points, 2,432 empty bands, 100 eV screening cutoff): 1.8 min on 16 vCPUs (AMD EPYC).", "DD-RSH-CAM single point, 2 runs (24 atoms): 77 s (8 k-points) and 2.3 min (16 k-points) on 16 vCPUs (AMD EPYC).", "DD-RSH-CAM's screened stand-in single point with band energies, 2 runs (24 atoms): 1.9 min (8 k-points, bands at 4 k-points) and 3.1 min (16 k-points, bands at 2 k-points) on 16 vCPUs (AMD EPYC).", "r²SCAN+SOC single point with band energies (24 atoms, 12 k-points, with a search for the band edges over many further k-points): 24 s on 16 vCPUs (AMD EPYC).", "DD-RSH-CAM+SOC single point (24 atoms, 8 k-points): 4.8 min on 32 vCPUs (AMD EPYC).", "Together these used 5.6 vCPU-hours."]}}